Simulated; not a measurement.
{"subject": "A step of wet etching: the Si–O bond of SiF₃–OSiH₃, attacked in water by water, helped by NH₃, with 3 further water molecules", "context": "The cluster is a free molecule that stands for one site of SiO₂, with no lattice to hold it. The etchant is met in ammonia and the SC-1 clean. Clusters and etchants are crossed systematically, so this needn't be a workable etch, and one step's rate isn't a film's etch rate.", "cluster_smiles": "F[Si:1](F)(F)[O:2][SiH3]", "etchant_smiles": "[OH2:3].N", "numbered_atoms": "1 is the centre, 2 leaves it, and 3 or an atom like it attacks. Protons on N, O, S and halogens are free to move, so the names are of the starting forms.", "total_charge": 0, "method": {"search": "A learned potential (OrbMol-v2), with a correction for the solvent that we fitted to DFT, searched at random for the complexes, intermediates and saddles, with protons passing directly or by way of the other molecules. It kept only paths on which the named etchant breaks the named bond, though a water may bind the centre too, and which leave the cluster's other bonds whole. So an attack by another of the molecules, on another bond or on a capping group may be faster. Most of that search ran on a quicker network that we taught to copy the potential, which then refined the lowest. All structures are closed shells, so no path by way of radicals, or of the solid's own electrons and holes, was searched.", "structures_and_vibrations": "B3LYP-D4 in PySCF, in a C-PCM continuum of water with SMD's radii (but at least 2 Å for metals), then converged the lowest candidates, followed each saddle downhill to both its ends by relaxations in short steps, and gave the vibrations, by differences of its forces. Its basis is def2-SVP on H to F, and def2-TZVP on heavier atoms without the main groups' f functions, with diffuse functions on N, chalcogens and halogens. Every structure, vibration and energy here is from DFT or beyond. ", "energies": "Final energies are single points by PySCF, in the def2-TZVPD basis with density fitting, in SMD's continuum of water at 25 °C, with SMD18's radii for Br and I and at least 2 Å for each metal. Elements past Kr have def2's scalar-relativistic core potentials, and there is no other relativity, no spin–orbit coupling and no counterpoise correction. The second continuum is C-PCM, with 1.2 times the van der Waals radii (1.32 Å for H, and at least 2.4 Å for metals) and no surface tensions. The values in a vacuum are on the same structures. There most ions with two or more negative charges don't bind their last electrons, which only the basis holds in. CCSD(T) is a composite estimate of its basis limit in a vacuum, with ωB97M-V's solvation energy added: Hartree–Fock in quadruple zeta, MP2's correlation extrapolated from triple and quadruple zeta (both by PySCF), and Psi4's DLPNO-CCSD(T) less its local MP2 in triple zeta, with its normal cut-offs, but for a tight one on pairs and looser ones on triples. The bases are jun-cc-pV(n+d)Z for H, B to F and Al to Cl, cc-pwCVnZ for the d block, and aug-cc-pwCVnZ less its highest diffuse shell for the heavier p block, with core potentials from Cu on. The d block's outer cores and the heavier p block's d shells are correlated, and other cores are frozen. On 14 small reactions of ours, the local approximation was 0.014 eV (0.6% of their mean size) from canonical CCSD(T) on average, and at most 0.04 eV (3%), and bound every complex a little too weakly.", "charges_and_bond_orders": "Charges, Wiberg's bond orders (both in intrinsic atomic orbitals) and frontier levels are ωB97M-V's in SMD. Atoms are numbered by their lines in that point's own structure, and angles are in degrees.", "free_energies": "A free energy adds to each method's energy the zero-point and thermal terms of a rigid rotor and harmonic oscillator, with Grimme's free-rotor entropy for soft modes, at 1 mol/L. Each state is the lowest arrangement that was found for it, with no symmetry number or entropy of conformers, so values are for one bond. Changes of conformer and of hydrogen bonds, the moves of protons away from an intermediate's centre or within the reactants' and products' complexes, and a metal's uptake of water are all taken to be fast.", "barriers_and_rates": "The barrier is the largest rise in free energy along the path, from the separate reactants, their complex, or any intermediate that is reached before that rise's top. B3LYP-D4, with estimated thermal terms, judges which minima off the path are so reached. But where such a minimum seemed deep enough to raise the barrier, and its way in lay within about 30 kJ/mol of that top, ωB97M-V at 25 °C settles it for all methods. Every method's barrier is along the path that is lowest by ωB97M-V, which needn't be its own lowest. Rates are Eyring's, with no tunnelling or recrossing. The continuum is that of pure water at 25 °C at every temperature, which is a rough stand-in for a hot or concentrated bath, and its own entropy is counted in the energy. Bringing molecules together costs a gas's entropy here, so a barrier from the separate reactants probably grows too fast with temperature, by roughly 15 kJ/mol in 100 K, and these rates give no reliable activation energy."}, "known_errors": "These calculations missed their check against measurements, in every method. On 31 measured rates of molecules in water, ωB97M-V's barriers are 13 kJ/mol (17%) off on average, which is over a hundredfold in rate. It orders 49 of 53 clearly different pairs of molecules' rates rightly, but its differences are about as far off as the measured ones are large. Against 19 etch rates of Si, Ge and their compounds, each taken as one site's barrier, it's 27 kJ/mol (30%) off, and orders only 16 of 21 clear pairs rightly, so it doesn't predict selectivities. Its 22 activation energies are 30 kJ/mol (51%) too low on average. No molecule tested an oxidation, fluoride's attack on Si, or any bond of Si or Ge but Si–O, and nothing tested HfO₂, ZrO₂, a low-k film or any III–V compound but AlN. For Si–O bonds, ωB97M-V's barriers are 13 kJ/mol (19%) too high on average for four methylsiloxanes with H₃O⁺ and OH⁻, but 30 (30%) too low against six etch rates of silica. Water's own path also runs in such a bath, so a barrier above water's doesn't mean that this etchant slows the step. In our own tests, three new searches in place of the one, with an earlier and less thorough way of following them up, moved 102 barriers by 4 kJ/mol (6%) on average, 13 of them by over 10, and by at most 26. Converging and vibrating the structures again in a triple-zeta basis on every atom moved 21 smaller cases' barriers by 1.2 kJ/mol (1.4%) on average, and by at most 4. The forces leave out the grid's response. Adding it, on a finer grid, moved 34 structures' free energies by 0.3 kJ/mol on average (0.4% of a typical barrier), and by at most 3.", "separate_reactants": {"about": "The zero of every level is the cluster alone at 1 mol/L, and the etchant together with its waters at 1 mol/L, each in the continuum.", "cluster": {"centre": "Si2", "centre's_charge": 2.16, "centre's_neighbours": [{"atoms": "Si2–O5", "group": "O(Si), which leaves", "length_ang": 1.569, "bond_order": 0.81, "charge": -1.02, "hydrogen_bonds_accepted": 0}, {"atoms": "Si2–F1", "group": "F", "length_ang": 1.585, "bond_order": 0.66, "charge": -0.57, "hydrogen_bonds_accepted": 0, "angle_from_the_leaving_atom": 112}, {"atoms": "Si2–F3", "group": "F", "length_ang": 1.586, "bond_order": 0.66, "charge": -0.57, "hydrogen_bonds_accepted": 0, "angle_from_the_leaving_atom": 112}, {"atoms": "Si2–F4", "group": "F", "length_ang": 1.586, "bond_order": 0.66, "charge": -0.57, "hydrogen_bonds_accepted": 0, "angle_from_the_leaving_atom": 112}], "highest_filled_eV": -11.712, "lowest_empty_eV": 0.612}, "etchant_with_its_waters": {"molecules": "NH₃ + 4 H₂O", "highest_filled_eV": -10.638, "imaginary_modes_counted_as_real_per_cm": ["34i"]}}, "mechanism": "associative: the centre takes a new group, and the bond breaks afterwards", "lowest_path_found": [{"point": "the reactants' complex", "molecules": "Si₂H₃OF₃ + NH₃ + 4 H₂O", "free_energy_at_25_C_kJ_per_mol": {"ωB97M-V": 28.9, "PBE0-D3(BJ)": 32.2, "r²SCAN-D4": 26.0, "LC-ωPBE-D3(BJ)": 32.4, "CCSD(T)": 35.0, "ωB97M-V in C-PCM": 32.2}, "energy_without_thermal_terms_by_ωB97M-V_kJ_per_mol": -30.5, "centre": "Si2", "centre's_charge": 2.12, "centre's_neighbours": [{"atoms": "Si2–O5", "group": "O(Si), which leaves", "length_ang": 1.579, "bond_order": 0.8, "charge": -1.01, "hydrogen_bonds_accepted": 0}, {"atoms": "Si2–F1", "group": "F", "length_ang": 1.583, "bond_order": 0.66, "charge": -0.56, "hydrogen_bonds_accepted": 0, "angle_from_the_leaving_atom": 116}, {"atoms": "Si2–F3", "group": "F", "length_ang": 1.586, "bond_order": 0.66, "charge": -0.57, "hydrogen_bonds_accepted": 0, "angle_from_the_leaving_atom": 115}, {"atoms": "Si2–F4", "group": "F", "length_ang": 1.595, "bond_order": 0.65, "charge": -0.58, "hydrogen_bonds_accepted": 0, "angle_from_the_leaving_atom": 108}]}, {"point": "held point 1", "what": "No lower saddle was found for this part, in which Si2–O11 forms. In its place this is the structure relaxed with Si2–O11 held apart, from which DFT falls to the bonded side when it's let go.", "force_left_on_that_bond_eV_per_ang": 0.06, "free_energy_at_25_C_kJ_per_mol": {"ωB97M-V": 28.9, "PBE0-D3(BJ)": 31.2, "r²SCAN-D4": 25.9, "LC-ωPBE-D3(BJ)": 30.9, "CCSD(T)": 33.5, "ωB97M-V in C-PCM": 33.4}, "energy_without_thermal_terms_by_ωB97M-V_kJ_per_mol": -28.9, "note": "By ωB97M-V, with the thermal terms, it lies under a neighbouring minimum, and so is no barrier from that side.", "centre": "Si2", "centre's_charge": 2.13, "centre's_neighbours": [{"atoms": "Si2–O5", "group": "O(Si), which leaves", "length_ang": 1.575, "bond_order": 0.81, "charge": -1.01, "hydrogen_bonds_accepted": 0}, {"atoms": "Si2–F1", "group": "F", "length_ang": 1.583, "bond_order": 0.66, "charge": -0.56, "hydrogen_bonds_accepted": 0, "angle_from_the_leaving_atom": 114}, {"atoms": "Si2–F3", "group": "F", "length_ang": 1.586, "bond_order": 0.66, "charge": -0.56, "hydrogen_bonds_accepted": 0, "angle_from_the_leaving_atom": 113}, {"atoms": "Si2–F4", "group": "F", "length_ang": 1.588, "bond_order": 0.66, "charge": -0.57, "hydrogen_bonds_accepted": 0, "angle_from_the_leaving_atom": 110}, {"atoms": "Si2–O11", "group": "OH₂", "length_ang": 3.368, "bond_order": 0, "charge": -0.84, "hydrogen_bonds_accepted": 0, "angle_from_the_leaving_atom": 70}]}, {"point": "intermediate 1", "what": "an adduct", "molecules": "Si₂H₅O₂F₃ + NH₃ + 3 H₂O", "free_energy_at_25_C_kJ_per_mol": {"ωB97M-V": 10.6, "PBE0-D3(BJ)": 6.3, "r²SCAN-D4": -2.1, "LC-ωPBE-D3(BJ)": 5.6, "CCSD(T)": 24.0, "ωB97M-V in C-PCM": 15.6}, "energy_without_thermal_terms_by_ωB97M-V_kJ_per_mol": -51.7, "centre": "Si2", "centre's_charge": 2.02, "centre's_neighbours": [{"atoms": "Si2–O5", "group": "O(Si), which leaves", "length_ang": 1.647, "bond_order": 0.7, "charge": -1.03, "hydrogen_bonds_accepted": 0}, {"atoms": "Si2–F1", "group": "F", "length_ang": 1.679, "bond_order": 0.52, "charge": -0.64, "hydrogen_bonds_accepted": 0, "angle_from_the_leaving_atom": 93}, {"atoms": "Si2–F3", "group": "F", "length_ang": 1.635, "bond_order": 0.61, "charge": -0.6, "hydrogen_bonds_accepted": 0, "angle_from_the_leaving_atom": 119}, {"atoms": "Si2–F4", "group": "F", "length_ang": 1.696, "bond_order": 0.51, "charge": -0.64, "hydrogen_bonds_accepted": 0, "angle_from_the_leaving_atom": 94}, {"atoms": "Si2–O10", "group": "OH₂", "length_ang": 1.72, "bond_order": 0.57, "charge": -0.74, "hydrogen_bonds_accepted": 0, "angle_from_the_leaving_atom": 120}]}, {"point": "saddle 1", "what": "Between the two ends of its descents, H21 moves from O10 to O9 and H23 moves from O9 to N8.", "unstable_mode_per_cm": "445i", "that_mode_mostly_changes": ["O9–H21", "O10–H21"], "free_energy_at_25_C_kJ_per_mol": {"ωB97M-V": 5.4, "PBE0-D3(BJ)": -0.9, "r²SCAN-D4": -10.7, "LC-ωPBE-D3(BJ)": -1.4, "CCSD(T)": 20.6, "ωB97M-V in C-PCM": 11.0}, "energy_without_thermal_terms_by_ωB97M-V_kJ_per_mol": -49.5, "note": "By ωB97M-V, with the thermal terms, it lies under a neighbouring minimum, and so is no barrier from that side.", "centre": "Si2", "centre's_charge": 2.02, "centre's_neighbours": [{"atoms": "Si2–O5", "group": "O(Si), which leaves", "length_ang": 1.65, "bond_order": 0.69, "charge": -1.03, "hydrogen_bonds_accepted": 0}, {"atoms": "Si2–F1", "group": "F", "length_ang": 1.683, "bond_order": 0.52, "charge": -0.65, "hydrogen_bonds_accepted": 0, "angle_from_the_leaving_atom": 92}, {"atoms": "Si2–F3", "group": "F", "length_ang": 1.637, "bond_order": 0.6, "charge": -0.6, "hydrogen_bonds_accepted": 0, "angle_from_the_leaving_atom": 119}, {"atoms": "Si2–F4", "group": "F", "length_ang": 1.702, "bond_order": 0.5, "charge": -0.64, "hydrogen_bonds_accepted": 0, "angle_from_the_leaving_atom": 93}, {"atoms": "Si2–O10", "group": "OH₂", "length_ang": 1.707, "bond_order": 0.6, "charge": -0.77, "hydrogen_bonds_accepted": 0, "angle_from_the_leaving_atom": 120}], "other_changing_bonds": [{"atoms": "N8–H23", "length_ang": 1.503, "bond_order": 0.27}, {"atoms": "O9–H21", "length_ang": 1.289, "bond_order": 0.35}, {"atoms": "O9–H23", "length_ang": 1.076, "bond_order": 0.58}, {"atoms": "O10–H21", "length_ang": 1.136, "bond_order": 0.48}]}, {"point": "intermediate 2", "what": "an adduct", "molecules": "Si₂H₄O₂F₃⁻ + NH₄⁺ + 3 H₂O", "free_energy_at_25_C_kJ_per_mol": {"ωB97M-V": -38.4, "PBE0-D3(BJ)": -35.1, "r²SCAN-D4": -42.3, "LC-ωPBE-D3(BJ)": -40.1, "CCSD(T)": -26.2, "ωB97M-V in C-PCM": -32.5}, "energy_without_thermal_terms_by_ωB97M-V_kJ_per_mol": -115.6, "centre": "Si2", "centre's_charge": 1.99, "centre's_neighbours": [{"atoms": "Si2–O5", "group": "O(Si), which leaves", "length_ang": 1.678, "bond_order": 0.64, "charge": -1.02, "hydrogen_bonds_accepted": 1}, {"atoms": "Si2–F1", "group": "F", "length_ang": 1.705, "bond_order": 0.5, "charge": -0.65, "hydrogen_bonds_accepted": 0, "angle_from_the_leaving_atom": 90}, {"atoms": "Si2–F3", "group": "F", "length_ang": 1.71, "bond_order": 0.49, "charge": -0.64, "hydrogen_bonds_accepted": 0, "angle_from_the_leaving_atom": 91}, {"atoms": "Si2–F4", "group": "F", "length_ang": 1.643, "bond_order": 0.59, "charge": -0.6, "hydrogen_bonds_accepted": 0, "angle_from_the_leaving_atom": 119}, {"atoms": "Si2–O10", "group": "OH", "length_ang": 1.663, "bond_order": 0.71, "charge": -0.91, "hydrogen_bonds_accepted": 1, "angle_from_the_leaving_atom": 120}]}, {"point": "saddle 2", "what": "Between the two ends of its descents, Si2–O10 forms.", "unstable_mode_per_cm": "74i", "that_mode_mostly_changes": ["Si2–O10"], "free_energy_at_25_C_kJ_per_mol": {"ωB97M-V": -9.4, "PBE0-D3(BJ)": -0.2, "r²SCAN-D4": -12.2, "LC-ωPBE-D3(BJ)": -8.5, "CCSD(T)": 5.1, "ωB97M-V in C-PCM": -1.8}, "energy_without_thermal_terms_by_ωB97M-V_kJ_per_mol": -85.4, "centre": "Si2", "centre's_charge": 1.97, "centre's_neighbours": [{"atoms": "Si2–O5", "group": "O(Si), which leaves", "length_ang": 1.681, "bond_order": 0.62, "charge": -1.01, "hydrogen_bonds_accepted": 1}, {"atoms": "Si2–F1", "group": "F", "length_ang": 1.672, "bond_order": 0.54, "charge": -0.63, "hydrogen_bonds_accepted": 0, "angle_from_the_leaving_atom": 98}, {"atoms": "Si2–F3", "group": "F", "length_ang": 1.665, "bond_order": 0.56, "charge": -0.62, "hydrogen_bonds_accepted": 0, "angle_from_the_leaving_atom": 101}, {"atoms": "Si2–F4", "group": "F", "length_ang": 1.691, "bond_order": 0.52, "charge": -0.63, "hydrogen_bonds_accepted": 0, "angle_from_the_leaving_atom": 98}, {"atoms": "Si2–O10", "group": "OH₂", "length_ang": 2.696, "bond_order": 0.11, "charge": -0.78, "hydrogen_bonds_accepted": 0, "angle_from_the_leaving_atom": 176}, {"atoms": "Si2–O11", "group": "OH", "length_ang": 1.722, "bond_order": 0.61, "charge": -0.86, "hydrogen_bonds_accepted": 2, "angle_from_the_leaving_atom": 104}]}, {"point": "intermediate 3", "what": "an adduct", "molecules": "Si₂H₆O₃F₃⁻ + NH₄⁺ + 2 H₂O", "free_energy_at_25_C_kJ_per_mol": {"ωB97M-V": -14.1, "PBE0-D3(BJ)": -6.0, "r²SCAN-D4": -18.5, "LC-ωPBE-D3(BJ)": -16.3, "CCSD(T)": 5.0, "ωB97M-V in C-PCM": -8.6}, "energy_without_thermal_terms_by_ωB97M-V_kJ_per_mol": -98.5, "centre": "Si2", "centre's_charge": 1.94, "centre's_neighbours": [{"atoms": "Si2–O5", "group": "O(Si), which leaves", "length_ang": 1.739, "bond_order": 0.55, "charge": -1.01, "hydrogen_bonds_accepted": 1}, {"atoms": "Si2–F1", "group": "F", "length_ang": 1.705, "bond_order": 0.51, "charge": -0.65, "hydrogen_bonds_accepted": 0, "angle_from_the_leaving_atom": 171}, {"atoms": "Si2–F3", "group": "F", "length_ang": 1.689, "bond_order": 0.52, "charge": -0.64, "hydrogen_bonds_accepted": 0, "angle_from_the_leaving_atom": 95}, {"atoms": "Si2–F4", "group": "F", "length_ang": 1.709, "bond_order": 0.5, "charge": -0.63, "hydrogen_bonds_accepted": 0, "angle_from_the_leaving_atom": 90}, {"atoms": "Si2–O10", "group": "OH", "length_ang": 1.744, "bond_order": 0.58, "charge": -0.9, "hydrogen_bonds_accepted": 1, "angle_from_the_leaving_atom": 90}, {"atoms": "Si2–O11", "group": "OH₂", "length_ang": 1.98, "bond_order": 0.34, "charge": -0.7, "hydrogen_bonds_accepted": 0, "angle_from_the_leaving_atom": 87}]}, {"point": "saddle 3", "what": "Between the two ends of its descents, H16 moves from O7 to O5, H20 moves from O9 to O7 and H24 moves from O11 to O9.", "unstable_mode_per_cm": "474i", "that_mode_mostly_changes": ["O9–H20", "O7–H20"], "free_energy_at_25_C_kJ_per_mol": {"ωB97M-V": 21.3, "PBE0-D3(BJ)": 22.5, "r²SCAN-D4": 2.8, "LC-ωPBE-D3(BJ)": 13.1, "CCSD(T)": 47.9, "ωB97M-V in C-PCM": 36.7}, "energy_without_thermal_terms_by_ωB97M-V_kJ_per_mol": -54.5, "centre": "Si2", "centre's_charge": 1.91, "centre's_neighbours": [{"atoms": "Si2–O5", "group": "O(Si), which leaves", "length_ang": 1.807, "bond_order": 0.47, "charge": -0.99, "hydrogen_bonds_accepted": 1}, {"atoms": "Si2–F1", "group": "F", "length_ang": 1.708, "bond_order": 0.49, "charge": -0.66, "hydrogen_bonds_accepted": 0, "angle_from_the_leaving_atom": 89}, {"atoms": "Si2–F3", "group": "F", "length_ang": 1.719, "bond_order": 0.5, "charge": -0.66, "hydrogen_bonds_accepted": 0, "angle_from_the_leaving_atom": 177}, {"atoms": "Si2–F4", "group": "F", "length_ang": 1.727, "bond_order": 0.47, "charge": -0.65, "hydrogen_bonds_accepted": 0, "angle_from_the_leaving_atom": 89}, {"atoms": "Si2–O10", "group": "OH", "length_ang": 1.777, "bond_order": 0.55, "charge": -0.89, "hydrogen_bonds_accepted": 1, "angle_from_the_leaving_atom": 92}, {"atoms": "Si2–O11", "group": "OH", "length_ang": 1.787, "bond_order": 0.54, "charge": -0.87, "hydrogen_bonds_accepted": 1, "angle_from_the_leaving_atom": 88}], "other_changing_bonds": [{"atoms": "O5–H16", "length_ang": 1.488, "bond_order": 0.2}, {"atoms": "O7–H16", "length_ang": 1.043, "bond_order": 0.63}, {"atoms": "O7–H20", "length_ang": 1.149, "bond_order": 0.48}, {"atoms": "O9–H20", "length_ang": 1.282, "bond_order": 0.36}, {"atoms": "O9–H24", "length_ang": 1.04, "bond_order": 0.64}, {"atoms": "O11–H24", "length_ang": 1.505, "bond_order": 0.21}]}, {"point": "intermediate 4", "what": "an adduct", "molecules": "Si₂H₆O₃F₃⁻ + NH₄⁺ + 2 H₂O", "free_energy_at_25_C_kJ_per_mol": {"ωB97M-V": 3.6, "PBE0-D3(BJ)": 11.1, "r²SCAN-D4": -0.5, "LC-ωPBE-D3(BJ)": 1.3, "CCSD(T)": 24.7, "ωB97M-V in C-PCM": 9.6}, "energy_without_thermal_terms_by_ωB97M-V_kJ_per_mol": -79.2, "centre": "Si2", "centre's_charge": 1.94, "centre's_neighbours": [{"atoms": "Si2–O5", "group": "OH(Si), which leaves", "length_ang": 2.013, "bond_order": 0.31, "charge": -0.84, "hydrogen_bonds_accepted": 0}, {"atoms": "Si2–F1", "group": "F", "length_ang": 1.688, "bond_order": 0.53, "charge": -0.64, "hydrogen_bonds_accepted": 0, "angle_from_the_leaving_atom": 173}, {"atoms": "Si2–F3", "group": "F", "length_ang": 1.705, "bond_order": 0.51, "charge": -0.65, "hydrogen_bonds_accepted": 0, "angle_from_the_leaving_atom": 85}, {"atoms": "Si2–F4", "group": "F", "length_ang": 1.713, "bond_order": 0.49, "charge": -0.63, "hydrogen_bonds_accepted": 0, "angle_from_the_leaving_atom": 82}, {"atoms": "Si2–O10", "group": "OH", "length_ang": 1.73, "bond_order": 0.59, "charge": -0.9, "hydrogen_bonds_accepted": 1, "angle_from_the_leaving_atom": 89}, {"atoms": "Si2–O11", "group": "OH", "length_ang": 1.742, "bond_order": 0.57, "charge": -0.9, "hydrogen_bonds_accepted": 1, "angle_from_the_leaving_atom": 88}]}, {"point": "saddle 4", "what": "Between the two ends of its descents, Si2–O5 breaks.", "unstable_mode_per_cm": "51i", "that_mode_mostly_changes": ["Si2–O5"], "free_energy_at_25_C_kJ_per_mol": {"ωB97M-V": 1.1, "PBE0-D3(BJ)": 9.5, "r²SCAN-D4": -3.5, "LC-ωPBE-D3(BJ)": 0.9, "CCSD(T)": 18.6, "ωB97M-V in C-PCM": 8.9}, "energy_without_thermal_terms_by_ωB97M-V_kJ_per_mol": -75.8, "note": "By ωB97M-V, with the thermal terms, it lies under a neighbouring minimum, and so is no barrier from that side.", "centre": "Si2", "centre's_charge": 1.97, "centre's_neighbours": [{"atoms": "Si2–O5", "group": "OH(Si), which leaves", "length_ang": 2.516, "bond_order": 0.13, "charge": -0.89, "hydrogen_bonds_accepted": 0}, {"atoms": "Si2–F1", "group": "F", "length_ang": 1.68, "bond_order": 0.53, "charge": -0.63, "hydrogen_bonds_accepted": 0, "angle_from_the_leaving_atom": 79}, {"atoms": "Si2–F3", "group": "F", "length_ang": 1.688, "bond_order": 0.53, "charge": -0.62, "hydrogen_bonds_accepted": 0, "angle_from_the_leaving_atom": 78}, {"atoms": "Si2–F4", "group": "F", "length_ang": 1.653, "bond_order": 0.56, "charge": -0.62, "hydrogen_bonds_accepted": 0, "angle_from_the_leaving_atom": 174}, {"atoms": "Si2–O10", "group": "OH", "length_ang": 1.716, "bond_order": 0.61, "charge": -0.89, "hydrogen_bonds_accepted": 1, "angle_from_the_leaving_atom": 83}, {"atoms": "Si2–O11", "group": "OH", "length_ang": 1.719, "bond_order": 0.62, "charge": -0.9, "hydrogen_bonds_accepted": 1, "angle_from_the_leaving_atom": 84}]}, {"point": "the products' complex", "molecules": "SiH₂O₂F₃⁻ + SiH₄O + NH₄⁺ + 2 H₂O", "free_energy_at_25_C_kJ_per_mol": {"ωB97M-V": -30.9, "PBE0-D3(BJ)": -30.2, "r²SCAN-D4": -35.4, "LC-ωPBE-D3(BJ)": -34.5, "CCSD(T)": -18.4, "ωB97M-V in C-PCM": -22.9}, "energy_without_thermal_terms_by_ωB97M-V_kJ_per_mol": -108.2, "centre": "Si2", "centre's_charge": 2.0, "centre's_neighbours": [{"atoms": "Si2–O5", "group": "OH(Si), which leaves", "length_ang": 4.444, "bond_order": 0, "charge": -0.93, "hydrogen_bonds_accepted": 1}, {"atoms": "Si2–F1", "group": "F", "length_ang": 1.714, "bond_order": 0.5, "charge": -0.66, "hydrogen_bonds_accepted": 0}, {"atoms": "Si2–F3", "group": "F", "length_ang": 1.642, "bond_order": 0.59, "charge": -0.61, "hydrogen_bonds_accepted": 0}, {"atoms": "Si2–F4", "group": "F", "length_ang": 1.69, "bond_order": 0.5, "charge": -0.65, "hydrogen_bonds_accepted": 0}, {"atoms": "Si2–O9", "group": "OH", "length_ang": 1.676, "bond_order": 0.68, "charge": -0.88, "hydrogen_bonds_accepted": 1}, {"atoms": "Si2–O11", "group": "OH", "length_ang": 1.678, "bond_order": 0.68, "charge": -0.89, "hydrogen_bonds_accepted": 1}]}], "barrier": {"at_25_C_kJ_per_mol": {"ωB97M-V": 59.7, "PBE0-D3(BJ)": 57.6, "r²SCAN-D4": 45.1, "LC-ωPBE-D3(BJ)": 53.2, "CCSD(T)": 74.1, "ωB97M-V in C-PCM": 69.2}, "range_over_the_methods_kJ_per_mol": 29.0, "that_range_as_percent_of_ωB97M-V's_barrier": 49, "by_ωB97M-V_it_runs": "from intermediate 2 to saddle 3", "its_parts_by_ωB97M-V_kJ_per_mol": {"energy_in_a_vacuum": 105.7, "the_continuum": -44.5, "zero_point_energy": -9.7, "thermal_enthalpy": -7.0, "minus_T_times_entropy": 15.3}, "the_same_rise_by_the_structures'_B3LYP-D4_kJ_per_mol": 62.8}, "rates": [{"celsius": 25, "barrier_by_ωB97M-V_kJ_per_mol": 59.7, "log10_of_the_rate_per_second_with_1_mol_per_L_of_etchant": {"ωB97M-V": 2.3, "PBE0-D3(BJ)": 2.7, "r²SCAN-D4": 4.9, "LC-ωPBE-D3(BJ)": 3.5, "CCSD(T)": -0.2, "ωB97M-V in C-PCM": 0.7}}, {"celsius": 80, "barrier_by_ωB97M-V_kJ_per_mol": 62.3, "log10_of_the_rate_per_second_with_1_mol_per_L_of_etchant": {"ωB97M-V": 3.7, "PBE0-D3(BJ)": 4.0, "r²SCAN-D4": 5.8, "LC-ωPBE-D3(BJ)": 4.6, "CCSD(T)": 1.5, "ωB97M-V in C-PCM": 2.3}}], "another_path": {"mechanism": "associative: the centre takes a new group, and the bond breaks afterwards", "points": ["the reactants' complex", {"point": "saddle 5", "what": "Between the two ends of its descents, Si2–O10 forms and H22 moves from O10 to N8.", "unstable_mode_per_cm": "57i", "that_mode_mostly_changes": ["Si2–O10"], "free_energy_at_25_C_kJ_per_mol": {"ωB97M-V": 33.0, "PBE0-D3(BJ)": 36.5, "r²SCAN-D4": 30.3, "LC-ωPBE-D3(BJ)": 35.6, "CCSD(T)": 37.9, "ωB97M-V in C-PCM": 36.8}, "energy_without_thermal_terms_by_ωB97M-V_kJ_per_mol": -24.6, "centre": "Si2", "centre's_charge": 2.13, "centre's_neighbours": [{"atoms": "Si2–O5", "group": "O(Si), which leaves", "length_ang": 1.571, "bond_order": 0.81, "charge": -1.01, "hydrogen_bonds_accepted": 0}, {"atoms": "Si2–F1", "group": "F", "length_ang": 1.585, "bond_order": 0.66, "charge": -0.56, "hydrogen_bonds_accepted": 0, "angle_from_the_leaving_atom": 115}, {"atoms": "Si2–F3", "group": "F", "length_ang": 1.592, "bond_order": 0.65, "charge": -0.57, "hydrogen_bonds_accepted": 0, "angle_from_the_leaving_atom": 109}, {"atoms": "Si2–F4", "group": "F", "length_ang": 1.584, "bond_order": 0.66, "charge": -0.56, "hydrogen_bonds_accepted": 0, "angle_from_the_leaving_atom": 114}, {"atoms": "Si2–O10", "group": "OH₂", "length_ang": 3.134, "bond_order": 0.04, "charge": -0.81, "hydrogen_bonds_accepted": 1, "angle_from_the_leaving_atom": 75}]}, "intermediate 2", "saddle 2", "intermediate 3", "saddle 3", "intermediate 4", "saddle 4", "the products' complex"], "barrier_at_25_C_kJ_per_mol": {"ωB97M-V": 59.7, "PBE0-D3(BJ)": 57.6, "r²SCAN-D4": 45.1, "LC-ωPBE-D3(BJ)": 53.2, "CCSD(T)": 74.1, "ωB97M-V in C-PCM": 69.2}}, "net_reaction": {"about": "That bond's reaction with the neutral reagent, between separate molecules in the continuum with no explicit water, each at 1 mol/L but for water, which is pure. Against eight measured equilibria, ωB97M-V's net reactions are 28 kJ/mol (109%) too favourable for the four in which HF replaces a borate's OH, and 6 (47%) off on average for the rest.", "smiles": "F[Si](F)(F)O[SiH3] + O >> O[SiH3] + O[Si](F)(F)F", "free_energy_at_25_C_kJ_per_mol": {"ωB97M-V": 1.5, "PBE0-D3(BJ)": 1.7, "r²SCAN-D4": 0.1, "LC-ωPBE-D3(BJ)": 3.7, "CCSD(T)": 4.0, "ωB97M-V in C-PCM": 2.2}, "energy_without_thermal_terms_by_ωB97M-V_kJ_per_mol": 16.2}, "other_saddles_or_held_points": {"about": "These are the structures' own B3LYP-D4 energies, with no thermal terms, above the reactants' complex. None is on the paths above.", "list": [{"between": ["intermediate 3", "an adduct"], "is_a_saddle": true, "energy_kJ_per_mol": -22.1, "changing_bonds_ang": ["O–H 1.13", "O–H 1.30", "O–H 1.04", "O–H 1.50"]}, {"between": ["intermediate 2", "an adduct"], "is_a_saddle": true, "energy_kJ_per_mol": -8.3, "changing_bonds_ang": ["O–H 1.18", "O–H 1.24"]}, {"between": ["the products' complex", "an adduct"], "is_a_saddle": true, "energy_kJ_per_mol": -5.0, "changing_bonds_ang": ["Si–O 1.96", "N–H 1.28", "O–H 1.22"]}, {"between": ["the products' complex", "intermediate 2"], "is_a_saddle": false, "energy_kJ_per_mol": -4.7, "changing_bonds_ang": ["Si–O 3.37"]}, {"between": ["the products' complex", "intermediate 3"], "is_a_saddle": true, "energy_kJ_per_mol": -4.1, "changing_bonds_ang": ["Si–O 1.93", "O–H 1.23", "O–H 1.19", "O–H 1.66"]}]}, "starts_in_the_search": 8631, "series": ["Si–OSiH₃, with OH or F on the centre, in which what changes is the number of F groups on the centre", "Si–OSiH₃, with F or OSiH₃ on the centre, in which what changes is the number of OSiH₃ groups on the centre", "SiF₃ bound to another Si through O, in which what changes is the group that leaves", "Si–OSiH₃, with F or CH₃ on the centre, in which what changes is the number of CH₃ groups on the centre", "SiF₃ bound to SiH₃ through a bridge, in which what changes is the bridge", "SiF₃–OSiH₃ with each etchant"], "structures_ang": {"the separate cluster": ["F -0.840 -1.371 2.127", "Si -1.008 -0.107 1.184", "F -0.867 1.173 2.108", "F -2.503 -0.129 0.655", "O 0.038 -0.112 0.014", "Si 1.081 0.096 -1.262", "H 1.416 1.532 -1.351", "H 0.395 -0.367 -2.486", "H 2.287 -0.714 -0.989"], "the reactants' complex": ["F -0.299 -0.236 1.599", "Si 1.076 -1.021 1.595", "F 2.200 -0.098 2.230", "F 0.857 -2.176 2.673", "O 1.471 -1.707 0.229", "Si 2.160 -1.684 -1.286", "O 1.289 1.200 -0.228", "N -1.907 -1.910 -0.725", "O 0.045 3.146 1.233", "O -2.378 2.351 0.225", "O -1.168 0.641 -1.498", "H 2.596 -3.069 -1.563", "H 1.148 -1.255 -2.270", "H 3.322 -0.769 -1.282", "H 2.093 1.553 -0.637", "H 0.926 1.943 0.317", "H -1.169 -2.612 -0.808", "H -2.189 -1.899 0.258", "H -2.707 -2.268 -1.253", "H -0.875 2.896 0.959", "H 0.084 2.965 2.184", "H -2.903 1.835 0.854", "H -2.009 1.684 -0.417", "H -1.406 -0.295 -1.226", "H -0.257 0.786 -1.164"], "held point 1": ["F -0.368 -1.406 0.906", "Si -1.397 -0.491 1.688", "F -2.827 -0.723 1.042", "F -1.476 -1.094 3.155", "O -0.974 1.025 1.750", "Si -0.958 2.609 1.232", "O 0.872 -2.287 -1.954", "N 2.423 0.235 1.376", "O -1.842 -1.902 -2.160", "O 1.490 0.262 -1.169", "O -1.248 0.770 -1.431", "H -2.263 2.938 0.624", "H 0.153 2.795 0.280", "H -0.734 3.427 2.444", "H 1.317 -2.490 -2.790", "H 1.171 -1.374 -1.712", "H 2.280 -0.696 1.776", "H 3.424 0.432 1.450", "H 1.949 0.894 1.997", "H -2.258 -2.382 -1.428", "H -0.881 -2.131 -2.100", "H 2.118 0.764 -1.709", "H 1.856 0.281 -0.222", "H -0.274 0.666 -1.354", "H -1.555 -0.123 -1.694"], "intermediate 1": ["F 1.795 0.352 -1.753", "Si 0.298 -0.349 -2.048", "F 0.494 -0.090 -3.650", "F -1.288 -0.870 -2.344", "O 0.764 -1.797 -1.415", "Si 0.028 -3.228 -1.052", "O -1.707 2.459 1.921", "N 2.112 -0.147 1.757", "O 0.820 1.966 0.848", "O -0.383 0.860 -1.033", "O -2.741 1.043 -0.144", "H -1.091 -3.019 -0.102", "H 1.053 -4.092 -0.421", "H -0.482 -3.890 -2.278", "H -0.765 2.334 1.658", "H -3.111 0.195 0.147", "H 2.241 -0.199 2.770", "H 3.038 -0.249 1.334", "H 1.574 -0.973 1.482", "H -1.776 2.073 2.808", "H 0.184 1.375 -0.306", "H -1.381 0.861 -0.746", "H 1.372 1.178 1.245", "H 1.445 2.675 0.631", "H -2.495 1.530 0.688"], "saddle 1": ["F 1.820 0.316 -1.760", "Si 0.299 -0.348 -2.040", "F 0.498 -0.103 -3.647", "F -1.294 -0.865 -2.342", "O 0.743 -1.802 -1.399", "Si -0.023 -3.215 -1.028", "O -1.717 2.367 1.980", "N 2.175 -0.082 1.747", "O 0.805 1.897 0.823", "O -0.349 0.876 -1.043", "O -2.774 1.108 -0.199", "H -1.140 -2.979 -0.081", "H 0.982 -4.095 -0.388", "H -0.544 -3.878 -2.248", "H -0.781 2.252 1.703", "H -3.193 0.267 0.039", "H 2.291 -0.093 2.763", "H 3.112 -0.130 1.338", "H 1.695 -0.948 1.489", "H -1.788 1.906 2.830", "H 0.239 1.391 -0.218", "H -1.339 0.888 -0.800", "H 1.410 1.107 1.236", "H 1.396 2.628 0.583", "H -2.521 1.533 0.661"], "intermediate 2": ["F -1.981 -0.691 -0.739", "Si -1.868 0.226 0.694", "F -1.831 1.165 2.122", "F -3.509 0.226 0.783", "O -1.111 1.453 -0.163", "Si -0.647 2.985 0.269", "O 2.012 -1.291 -0.645", "N 0.322 0.221 -2.305", "O -0.006 -3.074 -0.026", "O -0.964 -0.946 1.453", "O 1.652 -0.113 1.778", "H -0.041 3.579 -0.947", "H 0.363 2.968 1.351", "H -1.814 3.801 0.680", "H 2.031 -0.848 0.244", "H 2.933 -1.489 -0.873", "H -0.293 0.722 -1.632", "H -0.249 -0.392 -2.896", "H 0.821 0.893 -2.896", "H 0.318 -3.787 0.545", "H 0.800 -2.577 -0.298", "H 1.009 -0.353 -1.759", "H 2.081 -0.542 2.534", "H -0.737 -1.737 0.905", "H 0.708 -0.399 1.819"], "saddle 2": ["F -0.042 0.137 -1.587", "Si 0.856 0.768 -0.326", "F 1.534 1.853 -1.392", "F 2.106 1.136 0.752", "O -0.348 1.712 0.373", "Si -0.316 2.844 1.571", "O -2.935 0.942 -0.310", "N -1.960 -1.666 0.155", "O 1.412 -2.980 -1.008", "O 2.801 -0.602 -1.593", "O 0.677 -0.762 0.443", "H 0.056 2.234 2.872", "H 0.642 3.931 1.253", "H -1.683 3.408 1.672", "H -3.137 1.145 -1.236", "H -2.466 -0.774 -0.054", "H -2.015 -2.294 -0.654", "H -2.379 -2.128 0.969", "H -2.031 1.299 -0.159", "H 1.067 -2.279 -0.406", "H 1.840 -3.625 -0.425", "H 2.524 -1.534 -1.469", "H 3.616 -0.516 -1.078", "H 1.140 -0.821 1.291", "H -0.958 -1.428 0.346"], "intermediate 3": ["F -1.052 1.219 -2.879", "Si -0.437 0.086 -1.764", "F 0.793 -0.413 -2.807", "F -1.506 -1.080 -2.412", "O -0.016 -1.007 -0.478", "Si -0.627 -2.494 -0.135", "O -1.631 0.830 1.947", "N 2.336 -0.435 0.832", "O 0.838 1.879 1.552", "O 0.530 1.326 -1.010", "O -1.985 0.629 -0.655", "H -2.083 -2.458 0.146", "H 0.073 -2.954 1.093", "H -0.365 -3.485 -1.209", "H -0.722 1.222 1.972", "H -1.843 0.688 0.342", "H 2.587 -1.186 1.483", "H 3.122 -0.260 0.198", "H 1.477 -0.695 0.278", "H -1.552 -0.036 2.376", "H 0.698 1.785 0.564", "H 0.600 2.112 -1.568", "H 2.109 0.431 1.352", "H 1.019 2.816 1.718", "H -2.360 1.479 -0.936"], "saddle 3": ["F -1.114 -0.682 1.312", "Si -0.378 -1.490 0.000", "F -1.009 -3.002 0.519", "F 0.311 -2.245 -1.392", "O 0.375 0.074 -0.506", "Si 1.186 0.365 -1.904", "O 0.658 1.696 1.406", "N -2.360 1.450 -0.637", "O 1.723 -0.056 2.688", "O -1.851 -1.141 -0.931", "O 1.093 -1.811 0.961", "H 0.351 0.114 -3.105", "H 1.541 1.810 -1.888", "H 2.448 -0.408 -2.023", "H 1.264 2.410 1.146", "H 0.496 1.100 0.565", "H -1.807 1.755 0.171", "H -2.185 0.398 -0.805", "H -3.353 1.629 -0.452", "H 1.218 0.955 2.082", "H 2.690 0.026 2.716", "H -1.775 -1.431 -1.850", "H -2.072 1.993 -1.457", "H 1.506 -0.821 2.016", "H 1.045 -2.687 1.368"], "intermediate 4": ["F -1.232 2.531 2.084", "Si -0.252 1.533 1.139", "F 0.529 2.881 0.447", "F 0.966 1.483 2.342", "O 1.101 0.433 0.133", "Si 2.571 -0.073 0.771", "O -1.908 -0.562 -1.872", "N -0.910 -2.188 0.219", "O 0.739 -0.239 -2.348", "O -1.311 1.425 -0.225", "O -0.932 0.048 1.744", "H 3.200 -0.878 -0.304", "H 3.442 1.075 1.094", "H 2.345 -0.926 1.955", "H -1.811 0.209 -1.242", "H 0.927 0.225 -0.847", "H 0.032 -2.539 0.020", "H -1.357 -1.867 -0.662", "H -0.867 -1.346 0.870", "H -2.707 -0.405 -2.395", "H 0.941 0.475 -2.973", "H -1.198 2.182 -0.816", "H -1.466 -2.938 0.641", "H -0.238 -0.375 -2.405", "H -0.604 -0.165 2.628"], "saddle 4": ["F -0.243 1.503 -2.078", "Si 0.089 -0.135 -1.908", "F -1.533 -0.435 -2.266", "F 0.674 -0.358 -3.438", "O -1.017 0.345 0.300", "Si -2.651 0.119 0.449", "O 0.530 -0.448 2.304", "N 1.002 2.551 0.397", "O 1.491 -2.585 0.942", "O 1.514 0.329 -1.072", "O 0.240 -1.734 -1.297", "H -3.056 -1.274 0.138", "H -3.055 0.415 1.849", "H -3.334 1.060 -0.465", "H 1.258 0.175 2.445", "H -0.436 0.051 1.062", "H 0.011 2.399 0.621", "H 1.540 2.640 1.265", "H 1.102 3.409 -0.155", "H 0.948 -1.253 1.899", "H 1.118 -3.435 1.221", "H 1.981 -0.395 -0.633", "H 1.322 1.710 -0.162", "H 1.015 -2.350 0.102", "H -0.512 -2.301 -1.517"], "the products' complex": ["F 0.078 0.235 -3.418", "Si -0.371 -0.880 -2.197", "F -0.775 -1.966 -3.361", "F -0.824 -1.986 -1.002", "O 1.001 1.574 1.245", "Si 1.480 2.547 -0.005", "O 1.627 -0.988 1.107", "N -1.645 0.411 1.168", "O 1.194 -0.911 -1.600", "O -0.700 -2.072 2.282", "O -1.557 0.165 -1.634", "H 0.485 2.529 -1.106", "H 1.586 3.929 0.521", "H 2.793 2.106 -0.539", "H 1.292 0.610 1.232", "H 0.860 -1.440 1.520", "H -2.485 0.833 1.573", "H -0.818 1.013 1.339", "H -1.750 0.304 0.134", "H 1.813 -0.328 -2.063", "H 1.488 -1.076 0.134", "H -1.027 -2.911 1.920", "H -0.695 -2.197 3.244", "H -1.463 -0.516 1.601", "H -1.587 1.016 -2.095"], "saddle 5": ["F 0.148 -1.832 -1.581", "Si 1.466 -1.047 -1.183", "F 2.620 -1.728 -2.044", "F 1.352 0.429 -1.744", "O 1.838 -1.127 0.341", "Si 1.951 -1.111 1.995", "O 0.570 2.400 0.577", "N -1.416 -2.312 1.322", "O -2.053 0.951 -2.171", "O -0.977 0.219 0.316", "O -0.463 3.187 -1.856", "H 3.349 -0.770 2.335", "H 1.021 -0.103 2.542", "H 1.610 -2.463 2.486", "H 0.034 1.564 0.596", "H 0.266 2.914 1.339", "H -1.311 -2.386 2.336", "H -2.369 -2.616 1.108", "H -0.791 -3.009 0.910", "H -1.503 1.772 -2.137", "H -1.682 0.433 -2.901", "H -1.158 -0.700 0.670", "H -1.451 0.317 -0.536", "H -0.970 4.007 -1.759", "H -0.080 3.011 -0.961"]}, "run_times": ["search by a learned potential (OrbMol-v2) plus a model of solvation (25 atoms): 637 s on 32 vCPUs (AMD EPYC).", "convergence of saddles, with the descents to their ends, by B3LYP-D4 in C-PCM water, in PySCF, 14 runs (25 atoms): 300 to 933 s each on 8 vCPUs (AMD EPYC, Intel Xeon).", "relaxation of the lowest candidates by B3LYP-D4 in C-PCM water, in PySCF, 7 runs (25 atoms): 91 to 614 s each on 8 vCPUs (AMD EPYC, Intel Xeon).", "vibrations by B3LYP-D4 in C-PCM water, in PySCF, 12 runs (25 atoms): 547 to 825 s each on 16 vCPUs (AMD EPYC, Intel Xeon).", "def2-TZVPD single points in PySCF, in four functionals in SMD water, and in ωB97M-V also in C-PCM and a vacuum, 23 runs (3 to 25 atoms): 18 to 1,078 s each on 4 vCPUs (AMD EPYC, Intel Xeon).", "search by a learned potential (OrbMol-v2) plus a model of solvation, 4 runs (3 to 9 atoms): 10 to 175 s each on 4 vCPUs (AMD EPYC).", "relaxation of the lowest candidates by B3LYP-D4 in C-PCM water, in PySCF, 5 runs (3 to 16 atoms): 16 to 155 s each on 4 vCPUs (AMD EPYC).", "vibrations by B3LYP-D4 in C-PCM water, in PySCF, 5 runs (3 to 16 atoms): 7 to 267 s each on 4 vCPUs (AMD EPYC).", "search by a learned potential (OrbMol-v2) plus a model of solvation (16 atoms): 433 s on 16 vCPUs (AMD EPYC)."]}